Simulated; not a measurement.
{"formula": "GdIrBr6", "space_group": "C2", "property": "one free layer's structure and bands, and the energy to peel it off the crystal", "method": {"name": "r²SCAN+rVV10, with HSE06 for the gap that is marked so", "program": "dft", "known_error": "Layers with moments or a Hubbard U are all but untested against measurement, and in our tests of r²SCAN+rVV10 on others its exfoliation energies lay within the wide scatter of measurements for three crystals and 35% under the one measurement for a fourth, the gaps of 11 monolayers were on average a fifth narrower than tunnelling spectra give on a substrate (which itself narrows them), and the ionisation energies of three dichalcogenides were within 0.15 eV of the usual values on a substrate, so that with the narrow gaps their affinities came out 0.4 to 0.6 eV too large, while wide-gap BN's ionisation energy was 1.5 eV too small. Those tests were all without HSE06."}, "notes": ["The layer's other figures leave out spin–orbit coupling.", "The free layer keeps the order of spins that it has within the crystal, and no other was tried.", "The shortest contact between the crystal's layers is Br–Br.", "The layer was relaxed with about 14 Å of vacuum between its images, keeping its symmetry, and wasn't tested for distortions or unstable vibrations. Its cell is converged to about 0.3% by its stress, with any steps made between relaxations in fixed cells.", "The space group and the ground state are the bulk crystal's, as are the sizes of the errors in the later notes, though their warnings about the method hold for the layer too.", "The remaining notes are on the crystal's structure and ground state.", "The gap of a halide in r²SCAN+rVV10 is typically 25 to 35% too narrow, by our tests.", "r²SCAN+rVV10 can choose the wrong magnetic order, or give one to a crystal that really has none."], "caution": "Some of these results are doubtful; see the notes after them.", "values": {"exfoliation_energy_meV_per_Å2": 12.9, "exfoliation_energy_meV_per_atom": 61, "layer_band_gap_eV": 2.36, "layer_gap_is_direct": null, "layer_least_direct_gap_within_one_spin_eV": 2.39, "layer_least_direct_gap_at": "a point 0.6 of the way from Γ to K", "layer_band_gap_hse06_eV": 3.51, "layer_band_gap_with_spin_orbit_eV": 2.09, "layer_ionisation_energy_eV": 6.57, "layer_electron_affinity_eV": 4.21, "layer_magnetic_order": "ferromagnetic", "layer_net_moment_μB_per_formula_unit": 7.0, "layer_thickness_between_outermost_nuclei_Å": 3.06, "layer_strain_when_freed_percent": {"least": 0.0, "greatest": 0.4}, "layer_spacing_in_the_crystal_Å": 6.27, "shortest_contact_between_layers_Å": 3.76}, "structure": {"free_layer": {"layer_group_in_its_standard_setting": "p312", "cell": {"a": 6.617, "b": 6.617, "gamma": 120.0}, "columns": ["element", "x", "y", "height_Å", "moment_within_its_sphere_μB"], "atoms": [["Gd", 0.3333, 0.6667, 0.0, 6.96], ["Ir", 0.0, 0.0, 0.0, 0.01], ["Br", 0.3065, 0.2965, -1.53, -0.01], ["Br", 0.7035, 0.01, -1.53, -0.01], ["Br", 0.99, 0.6935, -1.53, -0.01], ["Br", 0.3065, 0.01, 1.53, -0.01], ["Br", 0.7035, 0.6935, 1.53, -0.01], ["Br", 0.99, 0.2965, 1.53, -0.01]], "relaxed_in": "r²SCAN+rVV10"}, "bulk_crystal": {"cell": {"a": 6.617, "b": 11.421, "c": 6.64, "beta": 109.1}, "sites": [["Gd", "2a", 0, 0, 0], ["Ir", "2a", 0, 0.332, 0], ["Br", "4c", 0.2258, 0.3258, 0.7611], ["Br", "4c", 0.2216, 0.4866, 0.2438], ["Br", "4c", 0.2385, 0.1842, 0.2473]], "relaxed_in": "r²SCAN+rVV10", "starting_structure": "a calculated one from the Open Quantum Materials Database"}}, "ground_state": {"method": "r²SCAN+rVV10", "program": "dft", "energy_above_hull_meV_per_atom": 50, "magnetic_order": "ferromagnetic", "kind_of_order_is_decided_in_this_method": false}, "notes_on_the_results": {"notes": ["The layer's gap comes out indirect, with its valence top at M and its conduction bottom at a point 0.6 of the way from Γ to K, but by under 0.1 eV, too little for the method to settle.", "In HSE06, by the DFT code, at the same positions and without spin–orbit coupling, the layer's gap is 3.51 eV. The crystal's gap in HSE06 is 3.04 eV.", "In the DFT code's r²SCAN+rVV10, the layer's gap is 2.09 eV with spin–orbit coupling and 2.36 eV without. The run with the coupling was started with the spins along the layer's normal.", "The remaining notes are on the crystal's structure and ground state.", "The magnetic order is undecided, since the lowest states are too close to rank with confidence."]}, "run_times": {"this_property": ["r²SCAN+rVV10 single point, 6 runs (8 atoms, spin-polarised): from 22 s to 38 s (both of those: 80 k-points) on 4 vCPUs (Intel Xeon), summing to 2.8 min.", "r²SCAN+rVV10 single point, 4 runs (8 atoms, 80 k-points, spin-polarised): 10 to 14 s each on 16 vCPUs (Intel Xeon), summing to 48 s.", "r²SCAN+rVV10 relaxation in a fixed cell, 4 runs (8 atoms, 16 k-points, spin-polarised, cell with vacuum): from 12 s (4 steps) to 31 s (5 steps) on 16 vCPUs (Intel Xeon), summing to 74 s.", "r²SCAN+rVV10 single point with band energies, 6 runs (8 atoms, 16 k-points, spin-polarised, cell with vacuum): from 14 s (bands at 18 k-points) to 28 s (bands at 22 k-points) on 16 vCPUs (Intel Xeon), summing to 2.1 min.", "r²SCAN+rVV10 single point with band energies (8 atoms, 12 k-points, bands at 12 k-points, spin-polarised, cell with vacuum): 35 s on 4 vCPUs (Intel Xeon).", "HSE06 single point with band energies, 2 runs (8 atoms, spin-polarised): 23 s (36 k-points, bands at 4 k-points) and 72 s (12 k-points, bands at 3 k-points, cell with vacuum) on 16 vCPUs.", "r²SCAN+rVV10+SOC single point with band energies, 2 runs (8 atoms, 12 k-points, cell with vacuum): 21 s (bands at 12 k-points) and 28 s (with a search for the band edges over many further k-points) on 16 vCPUs (Intel Xeon).", "Together these used 2.0 vCPU-hours."]}}